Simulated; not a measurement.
{"layers_of": "Cp", "formula": "C5H5", "series": "Only the coverage changes.", "abbreviations": {"Cp": "cyclopentadienyl, C5H5"}, "face": "Rh(100)", "about": "Part of a network of reactions for the thermal atomic layer deposition of Rh on itself. The slab was cut from the crystal at rev-vdW-DF2's lattice (a = 3.811 Å), and is 7.6 Å thick, with its lowest 60% of atoms held. In rev-vdW-DF2 its surface energy is 14% above that of the lowest face that was tried, (111). In rev-vdW-DF2's tests of this slab with Cl, CO and an adatom, a finer k-mesh than the energies' moved an energy of adsorption by up to 0.01 eV (0.6%), a wider cell (where the site was the same) by 0.007 eV (0.4%), and more held layers by 0.02 eV (1.1%), where the percentages are of those energies' mean size.", "method": "Plane-wave PAW DFT in our DFT code. rev-vdW-DF2 made the structures and vibrations, from starts that learned potentials proposed, and r²SCAN+rVV10, optB88-vdW and RPBE are single points on those structures. optB88-vdW is close kin to rev-vdW-DF2, so their agreement shows little. RPBE has no dispersion, so it binds large fragments too weakly, to the slab and to each other. A star marks what is adsorbed. Energies are electronic, with no zero-point energy unless they say so. PET-MAD ran with D3 dispersion. The slab is Rh125, with its lowest 75 atoms held, in a cell of 1.82 nm² by 25 Å, with a dipole correction. Its k-mesh is 2×2 shifted for structures and 3×3 shifted for energies, which are extrapolated from a Gaussian smearing of 0.2 eV. Each energy had a search for lower electronic states. rev-vdW-DF2's also tested for a magnet, and the other methods have spin only where it found one. Each layer is the lowest that was found with every copy whole and touching the slab, and with no atom of the slab over about 1.8 Å from its site. It has to repeat with the cell, so an order that doesn't fit is missed. Copies may not come within bonding distance, of about 1.25 single bonds, except by metal, Si or B atoms, or as bare P. Nothing here tests a layer against breaking up, or against a compound of the film. The cell holds only a few copies, and some counts can't pack evenly in it. So where the binding jumps, and by how much, depends on the cell as well as on the ligand. ", "known_errors": ["Against 9 binding energies of H, O and small molecules on Ru, Rh and Ir, derived from measurements, the mean absolute error was 0.33 eV (29% of the mean size) in rev-vdW-DF2, 0.49 (43%) in r²SCAN+rVV10, 0.33 (29%) in optB88-vdW and 0.29 (25%) in RPBE. In rev-vdW-DF2, all of them were too strong. RPBE's error is mostly that of NH₃ and two alkanes, which it binds too weakly or not at all. In rev-vdW-DF2, 7 differences between them of over 0.2 eV (0.61 on average) were 25% off, and 100% had the right sign. So rev-vdW-DF2 missed our pass mark (0.2 eV and 25%, with differences under 50% off and 85% right in sign). Trends between faces are barely tested. No measured case had a halogen, a precursor or a large ligand, or was on Mo or a compound.", "Against the 7 densest layers seen in vacuum on Ru and Rh, the mean absolute error was 0.10 of a layer (17% of the mean size) in rev-vdW-DF2, 0.14 (23%) in r²SCAN+rVV10, 0.10 (17%) in optB88-vdW and 0.08 (14%) in RPBE. Ours end where one more molecule binds by under 30 kT, partly at assumed temperatures, and Cl's and Br's were 56% and 31% too dense in rev-vdW-DF2, though slow sticking may limit the measured ones. Against 2 measured falls of binding with coverage on Ru, the mean absolute error was 0.18 eV (41% of the mean size) in rev-vdW-DF2, 0.15 (34%) in r²SCAN+rVV10, 0.18 (40%) in optB88-vdW and 0.07 (16%) in RPBE. So rev-vdW-DF2 met our pass mark (20% in the layers, and 0.2 eV and 50% in the falls). No measured case was of a large ligand, or on Mo or a compound.", "For 42 random fragments and faces, a search twice as long from another seed differed by 0.010 eV a copy on average over 216 counts (4% of their mean change with coverage), and 0.24 at worst, where no atom of the slab had moved by over 0.8 Å. Where one had, it was 0.037 eV a copy on average over 69 counts (11% of their mean change with coverage), and 0.23 at worst.", "In 54 random cases with no spin in the narrower cells, VASP's r²SCAN+rVV10 gave the changes in a copy's mean energy with coverage within 0.011 eV of this program's on average (2.4% of their mean size), and 0.05 eV at worst."], "search": "At each count the learned potential PET-MAD began 80 to 112 relaxations, of ordered and random arrangements and of changes to the lowest. Another learned potential also ranked the lowest, with short anneals. DFT relaxed up to 4 of each count, and a lower one may exist.", "reaction": "5 CH4(g) → (Cp)* + 7.5 H2(g)", "how_to_read": "A further copy's energy is the mean for those added since the row before. Structures have z from the clean slab's highest atom, and leave out H. Distances between copies leave out H.", "clean_face_in_rev-vdW-DF2": {"sides_Å": [[13.48, 0.0], [0.0, 13.48]], "repeats_of_its_smallest_cell": 25, "work_function_eV": 5.37, "highest_atoms_Å": "Rh 1.35 1.35 -1.83; Rh 1.35 4.04 -1.83; Rh 1.35 6.74 -1.83; Rh 1.35 9.43 -1.83; Rh 1.35 12.13 -1.83; Rh 4.04 1.35 -1.83; Rh 4.04 4.04 -1.83; Rh 4.04 6.74 -1.83; Rh 4.04 9.43 -1.83; Rh 4.04 12.13 -1.83; Rh 6.74 1.35 -1.83; Rh 6.74 4.04 -1.83; Rh 6.74 6.74 -1.83; Rh 6.74 9.43 -1.83; Rh 6.74 12.13 -1.83; Rh 9.43 1.35 -1.83; Rh 9.43 4.04 -1.83; Rh 9.43 6.74 -1.83; Rh 9.43 9.43 -1.83; Rh 9.43 12.13 -1.83; Rh 12.13 1.35 -1.83; Rh 12.13 4.04 -1.83; Rh 12.13 6.74 -1.83; Rh 12.13 9.43 -1.83; Rh 12.13 12.13 -1.83; Rh 0.00 0.00 0.00; Rh 0.00 2.70 0.00; Rh 0.00 5.39 0.00; Rh 0.00 8.09 0.00; Rh 0.00 10.78 0.00; Rh 2.69 0.00 0.00; Rh 2.69 2.70 0.00; Rh 2.70 5.39 0.00; Rh 2.70 8.09 0.00; Rh 2.69 10.78 0.00; Rh 5.39 0.00 0.00; Rh 5.39 2.70 0.00; Rh 5.39 5.39 0.00; Rh 5.39 8.09 0.00; Rh 5.39 10.78 0.00; Rh 8.09 0.00 0.00; Rh 8.09 2.70 0.00; Rh 8.09 5.39 0.00; Rh 8.09 8.09 0.00; Rh 8.09 10.78 0.00; Rh 10.78 0.00 0.00; Rh 10.78 2.70 0.00; Rh 10.78 5.39 0.00; Rh 10.78 8.09 0.00; Rh 10.78 10.78 0.00"}, "layers": [{"copies": 1, "per_nm²": 0.6, "each_further_copy_eV": {"rev-vdW-DF2": 3.13, "r²SCAN+rVV10": 3.53, "optB88-vdW": 3.21, "RPBE": 5.06, "range": "1.93 eV, 52% of their mean size (0.40 eV without RPBE)", "signs": "agree"}, "in_rev-vdW-DF2": {"copies_by_their_bonds": {"C to 1 Rh (×5)": 1}, "bonds_to_the_slab_Å": {"C–Rh": "2.14 to 2.27"}, "mean_bader_charge_e": -0.15, "work_function_eV": 4.9, "largest_move_of_a_slab_atom_Å": 0.11, "structure_Å": "C 7.43 10.42 2.05; C 8.10 9.12 2.12; C 7.10 8.09 2.12; C 5.77 8.71 2.05; C 5.97 10.17 2.02"}}, {"copies": 2, "per_nm²": 1.1, "each_further_copy_eV": {"rev-vdW-DF2": 3.18, "r²SCAN+rVV10": 3.57, "optB88-vdW": 3.27, "RPBE": 5.13, "range": "1.95 eV, 51% of their mean size (0.39 eV without RPBE)", "signs": "agree"}, "mean_of_all_copies_eV": {"rev-vdW-DF2": 3.15, "r²SCAN+rVV10": 3.55, "optB88-vdW": 3.24, "RPBE": 5.1}, "in_rev-vdW-DF2": {"copies_by_their_bonds": {"C to 1 Rh (×5)": 2}, "bonds_to_the_slab_Å": {"C–Rh": "2.14 to 2.26"}, "to_the_nearest_other_copy_Å": "5.41", "mean_bader_charge_e": -0.18, "work_function_eV": 4.5, "largest_move_of_a_slab_atom_Å": 0.12, "structure_Å": "C 8.45 3.34 2.05; C 9.76 2.69 2.12; C 10.78 3.71 2.12; C 10.14 5.02 2.05; C 8.67 4.80 2.02; C 2.05 13.11 2.05; C 2.69 11.80 2.12; C 1.67 10.78 2.12; C 0.36 11.43 2.05; C 0.59 12.89 2.02"}}, {"copies": 3, "per_nm²": 1.7, "each_further_copy_eV": {"rev-vdW-DF2": 3.25, "r²SCAN+rVV10": 3.66, "optB88-vdW": 3.33, "RPBE": 5.28, "range": "2.03 eV, 52% of their mean size (0.41 eV without RPBE)", "signs": "agree"}, "mean_of_all_copies_eV": {"rev-vdW-DF2": 3.19, "r²SCAN+rVV10": 3.59, "optB88-vdW": 3.27, "RPBE": 5.16}, "in_rev-vdW-DF2": {"copies_by_their_bonds": {"C to 1 Rh (×5)": 3}, "bonds_to_the_slab_Å": {"C–Rh": "2.13 to 2.28"}, "to_the_nearest_other_copy_Å": "3.96 to 4.00", "mean_bader_charge_e": -0.22, "work_function_eV": 4.21, "largest_move_of_a_slab_atom_Å": 0.12, "structure_Å": "C 8.45 3.34 2.05; C 9.74 2.66 2.12; C 10.79 3.65 2.12; C 10.18 4.98 2.04; C 8.71 4.80 2.02; C 3.30 5.98 2.02; C 4.76 5.75 2.05; C 5.41 7.06 2.12; C 4.40 8.08 2.12; C 3.08 7.45 2.04; C 2.09 12.90 2.02; C 0.64 13.15 2.05; C -0.03 11.85 2.12; C 0.96 10.81 2.12; C 2.29 11.43 2.04"}}, {"copies": 4, "per_nm²": 2.2, "each_further_copy_eV": {"rev-vdW-DF2": 3.35, "r²SCAN+rVV10": 3.76, "optB88-vdW": 3.43, "RPBE": 5.48, "range": "2.13 eV, 53% of their mean size (0.41 eV without RPBE)", "signs": "agree"}, "mean_of_all_copies_eV": {"rev-vdW-DF2": 3.23, "r²SCAN+rVV10": 3.63, "optB88-vdW": 3.31, "RPBE": 5.24}, "in_rev-vdW-DF2": {"copies_by_their_bonds": {"C to 1 Rh (×5)": 4}, "bonds_to_the_slab_Å": {"C–Rh": "2.12 to 2.27"}, "to_the_nearest_other_copy_Å": "3.72 to 3.83", "mean_bader_charge_e": -0.26, "work_function_eV": 4.0, "largest_move_of_a_slab_atom_Å": 0.12, "structure_Å": "C 8.49 3.33 2.04; C 9.81 2.70 2.12; C 10.82 3.72 2.13; C 10.17 5.03 2.05; C 8.71 4.80 2.01; C 3.27 5.94 2.02; C 4.73 5.72 2.04; C 5.38 7.03 2.11; C 4.36 8.04 2.11; C 3.05 7.40 2.05; C 2.05 11.38 2.01; C 2.28 12.84 2.04; C 0.97 13.49 2.13; C -0.05 12.49 2.12; C 0.58 11.17 2.04; C 7.55 13.08 2.04; C 8.12 11.73 2.13; C 7.04 10.77 2.12; C 5.77 11.49 2.04; C 6.07 12.94 2.01"}}, {"copies": 5, "per_nm²": 2.8, "each_further_copy_eV": {"rev-vdW-DF2": 3.5, "r²SCAN+rVV10": 3.91, "optB88-vdW": 3.59, "RPBE": 5.72, "range": "2.22 eV, 53% of their mean size (0.41 eV without RPBE)", "signs": "agree"}, "mean_of_all_copies_eV": {"rev-vdW-DF2": 3.28, "r²SCAN+rVV10": 3.68, "optB88-vdW": 3.37, "RPBE": 5.33}, "in_rev-vdW-DF2": {"copies_by_their_bonds": {"C to 1 Rh (×5)": 4, "C to 1 Rh (×4); C to 2 Rh": 1}, "bonds_to_the_slab_Å": {"C–Rh": "2.12 to 2.51"}, "to_the_nearest_other_copy_Å": "3.60 to 3.75", "mean_bader_charge_e": -0.29, "work_function_eV": 3.84, "largest_move_of_a_slab_atom_Å": 0.11, "structure_Å": "C 10.86 8.98 2.11; C 11.38 10.36 2.03; C 12.86 10.27 2.01; C 13.22 8.84 2.05; C 11.97 8.07 2.11; C 8.76 0.52 2.01; C 8.38 1.95 2.05; C 9.61 2.74 2.11; C 10.74 1.85 2.11; C 10.25 0.46 2.03; C 5.85 5.95 2.03; C 5.87 7.44 2.02; C 7.29 7.86 2.06; C 8.11 6.66 2.11; C 7.25 5.50 2.10; C 3.25 11.35 2.01; C 3.02 12.81 2.04; C 4.34 13.46 2.11; C 5.35 12.45 2.12; C 4.72 11.13 2.05; C 0.75 2.97 2.04; C -0.02 4.21 2.11; C 0.89 5.32 2.11; C 2.26 4.81 2.03; C 2.18 3.33 2.01"}}, {"copies": 6, "per_nm²": 3.3, "each_further_copy_eV": {"rev-vdW-DF2": 6.25, "r²SCAN+rVV10": 6.62, "optB88-vdW": 6.42, "RPBE": 9.09, "range": "2.84 eV, 40% of their mean size (0.37 eV without RPBE)", "signs": "agree"}, "mean_of_all_copies_eV": {"r²SCAN+rVV10": 4.17, "optB88-vdW": 3.88, "RPBE": 5.96}, "in_rev-vdW-DF2": {"copies_by_their_bonds": {"C to 1 Rh (×4); C to 2 Rh": 3, "C to 1 Rh (×5)": 2, "C to 1 Rh (×3); C to 2 Rh (×2)": 1}, "bonds_to_the_slab_Å": {"C–Rh": "2.07 to 2.53"}, "to_the_nearest_other_copy_Å": "2.69 to 3.20", "mean_bader_charge_e": -0.33, "work_function_eV": 3.74, "largest_move_of_a_slab_atom_Å": 0.38, "structure_Å": "C 9.41 3.03 2.06; C 8.42 1.99 2.08; C 9.13 0.70 2.02; C 10.58 0.99 1.98; C 10.73 2.45 2.03; C 0.52 1.97 2.00; C 1.91 2.44 2.05; C 2.78 1.29 2.06; C 1.97 0.08 2.05; C 0.55 0.49 2.00; C 6.10 7.42 1.98; C 5.81 5.97 2.02; C 7.09 5.27 2.10; C 8.16 6.23 2.09; C 7.58 7.58 2.00; C 10.35 10.00 2.09; C 11.08 8.73 2.02; C 12.52 9.09 2.09; C 12.64 10.57 2.02; C 11.27 11.09 2.12; C 1.46 7.77 2.13; C 0.39 6.76 2.12; C 1.01 5.45 2.01; C 2.47 5.64 1.99; C 2.73 7.08 2.04; C 7.33 11.70 1.96; C 6.51 12.95 2.01; C 5.12 12.59 2.11; C 5.02 11.13 2.10; C 6.36 10.61 2.02"}}, {"copies": 7, "per_nm²": 3.9, "each_further_copy_eV": {"rev-vdW-DF2": 6.7, "r²SCAN+rVV10": 7.45, "optB88-vdW": 6.47, "RPBE": 8.25, "range": "1.78 eV, 25% of their mean size (0.98 eV without RPBE)", "signs": "agree"}, "mean_of_all_copies_eV": {"rev-vdW-DF2": 4.19, "r²SCAN+rVV10": 4.64, "optB88-vdW": 4.25, "RPBE": 6.29}, "in_rev-vdW-DF2": {"copies_by_their_bonds": {"C to 1 Rh (×5)": 3, "C to 1 Rh (×2)": 2, "C to 1 Rh (×3); C to 2 Rh (×2)": 1, "C to 1 Rh (×4); C to 2 Rh": 1}, "bonds_to_the_slab_Å": {"C–Rh": "2.08 to 2.46"}, "to_the_nearest_other_copy_Å": "2.82 to 3.25", "mean_bader_charge_e": -0.29, "work_function_eV": 3.97, "largest_move_of_a_slab_atom_Å": 0.3, "structure_Å": "C -0.09 0.62 2.27; C 0.66 0.39 3.44; C 0.91 1.63 4.07; C 0.31 2.65 3.32; C -0.32 2.06 2.18; C 7.70 8.85 3.50; C 6.40 9.09 4.01; C 5.48 8.42 3.21; C 6.19 7.75 2.15; C 7.60 8.05 2.35; C 4.15 11.16 2.01; C 5.41 11.86 2.01; C 5.16 13.30 2.02; C 3.70 13.48 2.03; C 3.08 12.17 2.02; C -0.42 8.73 2.08; C 0.52 7.65 2.09; C 1.88 8.21 2.01; C 1.75 9.68 2.05; C 0.30 10.01 2.01; C 8.60 3.47 1.99; C 10.04 3.12 2.03; C 10.80 4.37 2.11; C 9.89 5.47 2.11; C 8.52 4.95 2.02; C 10.87 11.83 2.09; C 10.17 13.11 2.03; C 8.72 12.83 1.98; C 8.58 11.35 1.98; C 9.92 10.77 2.07; C 4.64 3.14 1.99; C 5.12 4.52 2.05; C 3.97 5.40 2.07; C 2.77 4.61 2.04; C 3.16 3.20 1.98"}}, {"copies": 8, "per_nm²": 4.4, "each_further_copy_eV": {"rev-vdW-DF2": 7.57, "r²SCAN+rVV10": 8.19, "optB88-vdW": 7.48, "RPBE": 9.69, "range": "2.21 eV, 27% of their mean size (0.71 eV without RPBE)", "signs": "agree"}, "mean_of_all_copies_eV": {"rev-vdW-DF2": 4.62, "r²SCAN+rVV10": 5.08, "optB88-vdW": 4.65, "RPBE": 6.71}, "in_rev-vdW-DF2": {"copies_by_their_bonds": {"C to 1 Rh (×5)": 4, "C to 1 Rh (×2)": 2, "C to 1 Rh (×3); C to 2 Rh (×2)": 1, "C to 1 Rh": 1}, "bonds_to_the_slab_Å": {"C–Rh": "2.07 to 2.43"}, "to_the_nearest_other_copy_Å": "2.59 to 3.03", "mean_bader_charge_e": -0.27, "work_function_eV": 4.09, "largest_move_of_a_slab_atom_Å": 0.51, "structure_Å": "C -0.27 0.69 2.18; C 0.45 0.11 3.27; C 0.98 1.14 4.06; C 0.60 2.38 3.50; C -0.16 2.14 2.34; C 7.76 8.66 3.49; C 6.54 9.05 4.08; C 5.49 8.55 3.30; C 6.04 7.84 2.19; C 7.50 7.92 2.32; C 4.25 11.28 1.99; C 5.53 11.93 2.02; C 5.33 13.38 2.02; C 3.89 13.61 2.00; C 3.21 12.34 1.98; C 8.35 4.64 2.05; C 9.81 4.39 2.17; C 10.03 2.92 2.04; C 8.71 2.31 2.09; C 7.71 3.33 2.09; C -0.24 8.85 2.08; C 0.78 7.84 2.08; C 2.09 8.49 2.00; C 1.84 9.94 2.04; C 0.38 10.16 2.00; C 11.96 5.62 4.47; C 12.38 5.38 3.19; C 11.62 6.23 2.27; C 10.73 7.01 3.13; C 10.92 6.63 4.44; C 10.88 11.81 2.09; C 10.07 13.02 2.02; C 8.66 12.60 1.94; C 8.64 11.12 1.96; C 10.03 10.66 2.07; C 4.52 3.27 1.94; C 4.92 4.69 2.02; C 3.70 5.48 2.09; C 2.57 4.61 2.07; C 3.05 3.24 1.95"}}], "denser_layers": "The search stopped once further copies bound over 3.5 eV more weakly than a lone one on PET-MAD. Beyond 6 in the cell further copies bind over 3.5 eV more weakly than a lone one in rev-vdW-DF2, so those rows are forced packings. A real layer may saturate well before that.", "lower_structures": ["In rev-vdW-DF2, with 8 in the cell, a start in which a copy rose out of contact with the slab ended 0.47 eV a cell lower, so that layer is at best metastable."], "whether_the_methods_agree_on_further_copies": {"margin_eV": 0.05, "on_each_member's_sign": {"agree": 8, "disagree": 0}, "on_each_pair's_order": {"agree": 26, "disagree": 1, "too_close_to_tell": 1}}, "run_times": ["a search for a fragment's layers with the learned potential PET-MAD (215 atoms): 6,749 s on 16 vCPUs (AMD EPYC).", "anneals by molecular dynamics, and relaxations with a learned potential, and not DFT, 8 runs (135 to 205 atoms): 108 to 145 s each on one shared H100.", "relaxations with a learned potential, and not DFT, 8 runs (135 to 205 atoms): 1 to 4 s each on one shared H100.", "rev-vdW-DF2 relaxation of a slab in our DFT code, 32 runs (125 to 205 atoms): 209 to 2,807 s each on 16 vCPUs (AMD EPYC, Intel Xeon).", "a run of our DFT code that needed more memory, 8 runs (125 to 195 atoms): 276 to 1,099 s each on 16 vCPUs (AMD EPYC, Intel Xeon).", "rev-vdW-DF2 single point on a slab in our DFT code, with a search for lower electronic states, 9 runs (125 to 205 atoms): 464 to 1,311 s each on 32 vCPUs (AMD EPYC, Intel Xeon).", "r²SCAN+rVV10 single point on a slab in our DFT code, with a search for lower electronic states, 8 runs (125 to 195 atoms): 422 to 1,216 s each on 16 vCPUs (AMD EPYC, Intel Xeon).", "optB88-vdW single point on a slab in our DFT code, with a search for lower electronic states, 8 runs (125 to 195 atoms): 151 to 804 s each on 16 vCPUs (AMD EPYC, Intel Xeon).", "RPBE single point on a slab in our DFT code, with a search for lower electronic states, 8 runs (125 to 195 atoms): 147 to 439 s each on 16 vCPUs (AMD EPYC, Intel Xeon).", "rev-vdW-DF2 single point on a slab in our DFT code, with a search for lower electronic states (125 atoms): 210 s on 16 vCPUs (Intel Xeon).", "r²SCAN+rVV10 single point on a slab in our DFT code, with a search for lower electronic states (205 atoms): 367 s on 32 vCPUs (AMD EPYC).", "optB88-vdW single point on a slab in our DFT code, with a search for lower electronic states (205 atoms): 127 s on 32 vCPUs (AMD EPYC).", "RPBE single point on a slab in our DFT code, with a search for lower electronic states (205 atoms): 262 s on 32 vCPUs (Intel Xeon)."]}